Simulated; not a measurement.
{"formula": "CaFe3Ti4O12", "space_group": "Im-3", "property": "magnetic ordering temperature, exchange couplings and magnons", "method": {"name": "r²SCAN+U (U = 2.5 eV on Fe and 1.4 eV on Ti) fit to collinear orders' energies, with a classical Monte Carlo", "program": "The DFT code and UppASD 6.0.2", "known_error": "On oxides and fluorides with a U it was mostly too low, and came within a quarter of the measured ordering temperature for 7 of 9 in our first test but only 1 of 11 in a second, where it gave 0.1 to 2 times the measured one, and it was far too high for a ferromagnetic iodide."}, "notes": ["These values belong to the calculated collinear order, which may well not be the real one, and another order would have others.", "The couplings are from the energies of collinear orders, with the relaxed crystal held. 12 runs were made, in cells of up to 40 atoms. The k-meshes have 27 to 64 points.", "The magnons are from linear spin-wave theory without anisotropy.", "The Curie–Weiss temperature is much rougher than an ordering temperature, and can have the wrong sign where couplings compete.", "A coupling's neighbours are the number of such pairs that an atom of its first site has, on average.", "With the same couplings, quantum spins S would have mean-field and Curie–Weiss temperatures (S + 1)/S times as large as these classical ones.", "With a U the couplings and magnons may still be too strong. Classical spins order too low, which can hide that in the temperature.", "The remaining notes are on the crystal's structure and ground state.", "The measured crystal that matches it was made under high pressure, and may be only metastable at normal pressure.", "In our tests on oxides, the gap in r²SCAN with a U missed measured ones by 0.5 eV on average, and was about as often too wide as too narrow.", "r²SCAN+U can choose the wrong magnetic order, or give one to a crystal that really has none."], "caution": "Some of these results are doubtful; see the notes after them.", "values": {"curie_temperature_K": 4.3, "mean_field_temperature_K": 6.0, "curie_weiss_temperature_K": 6.0, "model_keeps_the_order": true, "magnon_bandwidth_meV": 1.8, "spin_wave_stiffness_meV_Å2": 2.6, "exchange_stiffness_pJ_per_m": 0.06, "mean_spins_with_what_they_induce_μB": {"Fe": 4.0}, "chief_couplings": [{"pair": "Fe–Fe", "distance_Å": 3.74, "neighbours": 4, "J_meV": -0.02}, {"pair": "Fe–Fe", "distance_Å": 5.29, "neighbours": 8, "J_meV": 0.23}, {"pair": "Fe–Fe", "distance_Å": 6.48, "neighbours": 8, "J_meV": 0.05}, {"pair": "Fe–Fe", "distance_Å": 7.48, "neighbours": 2, "J_meV": -0.21}, {"pair": "Fe–Fe", "distance_Å": 7.48, "neighbours": 2, "J_meV": -0.12}, {"pair": "Fe–Fe", "distance_Å": 7.48, "neighbours": 2, "J_meV": -0.01}]}, "structure": {"cell": {"a": 7.48}, "sites": [["Ca", "2a", 0, 0, 0], ["Fe", "6b", 0, 0.5, 0.5], ["Ti", "8c", 0.25, 0.25, 0.25], ["O", "24g", 0, 0.1883, 0.2985]], "relaxed_in": "r²SCAN+U (U = 2.5 eV on Fe and 1.4 eV on Ti)", "starting_structure": "a measured one from the Crystallography Open Database"}, "ground_state": {"method": "r²SCAN+U", "program": "dft", "energy_above_hull_meV_per_atom": 29, "magnetic_order": "ferromagnetic", "kind_of_order_is_decided_in_this_method": false}, "notes_on_the_results": {"notes": ["They are fitted to E = −Σ J e·e over pairs of unit vectors, so a positive J favours parallel spins. There are 6 couplings, out to 7.5 Å, which take in those of longer bonds. The fit misses the energies by 0.00 meV per spin, where those energies span 1.7 meV per spin.", "All of one atom's couplings add up to: Fe +1.54 meV.", "In the model this order is stable against every small turn, so no spiral, canting or other order lies lower.", "Couplings that oppose this order cancel 33% of those that favour it. The Monte Carlo's figure is sensitive to errors in that share.", "The remaining notes are on the crystal's structure and ground state.", "The magnetic order is undecided, since the lowest states are too close to rank with confidence.", "The gap depends on the order: in r²SCAN+U and on the same k-points, another state, with opposed spins and no net moment, has a gap that is 0.12 eV wider."]}, "run_times": {"this_property": ["r²SCAN+U single point, 8 runs (40 atoms, spin-polarised): from 14 s (3×3×3 k-mesh) to 47 s (30 k-points) on 16 vCPUs, summing to 3.8 min.", "r²SCAN+U single point, 4 runs (spin-polarised): from 9 s (20 atoms, 4×4×4 k-mesh) to 22 s (40 atoms, 3×3×3 k-mesh) on 4 vCPUs (AMD EPYC), summing to 69 s.", "UppASD, classical Heisenberg Monte Carlo temperature scan with the model's ground state and spin waves (3 spins and 39 couplings per cell, supercells of some thousands of spins): 14 s on 16 vCPUs (AMD EPYC).", "Together these used 70 vCPU-minutes."]}}